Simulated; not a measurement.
{"material": "amorphous SiO₂/largely crystalline HfO₂ with an oxide layer of 75% Cs and 25% Pb", "family": "dipole layers between amorphous silica and largely crystalline hafnia", "design": {"dopant": "Cs", "codopant": "Pb", "share": 25}, "added_cations_1e14_per_cm2": {"Cs": 5.44, "Pb": 1.81}, "method": "Learned potentials made this structure. NEP89 quenched the two films, and PET-MAD relaxed them, and then, with every mass set to 25 u, melted the middle of the stack at 5000 K, held it at 3200 K for 4.5 ps, cooled it to 1400 K in 9 ps and then to 100 K, and relaxed it. r²SCAN at 500 eV (PAW, Γ point, dipole correction) then relaxed it for up to 12 steps, towards 0.12 eV/Å. Atoms tagged 0 stayed where the potentials put them, and those tagged 2 moved as one body. The undoped stacks' and crystalline oxides' values were calculated beforehand in the DFT code, with the same PAW files. A threshold shift is the vacuum step of a blank, which is the same stack with a layer of HfO₂, less this stack's.", "check_against_measurements": "This method missed its check: for six elements, differences between mean shifts were 0.32 V off, where 0.25 was allowed and predicting no change gives 0.44. That supports a large change's direction, and not its size. The other quantities are unchecked. No measured shift was compared for Cs. No measured shift was compared for Pb.", "limits": "There is no silicon channel, gate metal or fixed charge, and the layer was put at the interface by hand. The potentials have no explicit long-range electrostatics. PET-MAD's energies favour large dipoles more than r²SCAN's do, so it probably exaggerates differences between layers. The slab's free faces can set its gap. The melt's height is fixed by an assumed volume for each oxide, which the added thickness mostly repeats.", "note": "This is one small glass. Its step scatters from glass to glass by 0.6 to 1.2 V, depending on the layer, so only the mean of many is a prediction. A state's shares are as the DFT code divides it among the atoms, and another division would give other shares.", "zero_of_the_shifts": "The blank only adds HfO₂ to HfO₂, which should shift nothing, yet its vacuum step lies 0.26 ± 0.05 V from that of the stack with no layer, for an unknown cause. So the zero of these shifts is unsure by about that much, and those from the blank were mostly more negative than the measured ones.", "threshold_shift_of_all_cells_V": {"mean": -2.036, "standard_error": 0.105, "cells": 127, "mean_from_the_stack_with_no_layer": -1.767}, "r2SCAN": {"vacuum_step_hafnia_less_silica_eV": -0.648, "slab_gap_eV": 3.734, "highest_filled_state_shares": {"O": 0.71, "Si": 0.01, "Hf": 0.04, "Pb": 0.23, "Cs": 0.01}, "lowest_empty_state_shares": {"O": 0.44, "Si": 0.05, "Hf": 0.05, "Pb": 0.06, "Cs": 0.41}, "threshold_shift_V": -1.048, "largest_force_left_eV_per_angstrom": 0.106, "dopants": {"Cs": {"effective_coordination_number": 5.3, "oxygen_bond_angstrom": 3.054, "share_of_its_oxygens_on_Si": 0.71, "share_of_its_oxygens_on_Hf": 0.29}, "Pb": {"effective_coordination_number": 3.88, "oxygen_bond_angstrom": 2.325, "share_of_its_oxygens_on_Si": 0.12, "share_of_its_oxygens_on_Hf": 0.88}}, "Si_O_Si_bridges": 47, "oxygens_on_one_Si": 3, "O_O_bonds": 0}, "structure_from_the_learned_potentials": {"cell_angstrom": [10.5, 10.5, 30.0], "elements": "O O O O O Si Si O O O O O O O Si O O Si O O O Si Si Si Si O O Si O O O Si O Si O O O O O O O Si O O O Si O Si O O Si Si O O Si O Si O O Si Si O O O Si O Si O O Si O Si O O O O Hf Hf O Hf Hf O O O O O O O O Hf O O Hf Hf O Hf O Hf Hf O O O Hf O Hf Hf O Hf O Hf O O O O Hf O Hf Hf O Hf O Hf O Hf O O O O O O O O O O O O O O O Hf Hf Hf O O Pb Cs Pb Cs Cs Cs O Cs O O O Cs O", "tags": "0001000011000001111000010111010011111001001001101011111011010011100111102112122122111112222121222111112112221121221212221112111222121122212121121111111111111", "positions_angstrom": [[8.595, 2.858, 5.056], [7.49, 2.323, 7.367], [4.572, 2.184, 7.651], [3.771, 6.418, 12.112], [8.938, 7.068, 8.308], [7.246, 3.088, 5.958], [4.482, 1.883, 6.062], [7.182, 4.684, 6.24], [7.393, 2.585, 11.317], [3.698, 2.049, 10.203], [0.291, 10.341, 7.721], [3.583, 8.041, 5.605], [9.866, 8.601, 6.015], [5.073, 6.066, 6.169], [10.054, 2.414, 5.659], [9.208, 6.363, 10.432], [1.574, 4.851, 12.139], [4.978, 2.157, 9.182], [5.801, 3.519, 9.448], [5.875, 2.416, 5.378], [7.478, 7.368, 6.206], [3.532, 6.531, 6.209], [8.811, 2.454, 8.289], [3.87, 7.995, 11.643], [6.568, 6.095, 6.743], [8.538, 3.701, 9.282], [5.298, 1.431, 12.249], [3.889, 2.127, 11.837], [2.935, 6.519, 7.729], [3.222, 4.942, 9.944], [10.207, 0.818, 5.321], [3.209, 9.513, 6.192], [3.947, 3.723, 12.193], [0.618, 9.301, 10.978], [0.976, 7.954, 8.686], [1.806, 9.945, 10.058], [9.025, 1.166, 9.205], [2.65, 5.409, 5.395], [6.499, 6.269, 8.364], [5.979, 0.972, 9.711], [4.184, 0.282, 5.817], [2.167, 3.931, 5.936], [0.846, 5.551, 9.243], [8.343, 9.506, 7.834], [10.048, 2.59, 7.269], [7.708, 6.591, 9.613], [2.73, 1.249, 12.551], [9.527, 10.202, 8.731], [7.082, 5.342, 10.7], [0.786, 3.398, 5.233], [3.026, 5.015, 11.601], [2.142, 10.307, 13.134], [9.731, 9.527, 10.172], [3.445, 8.016, 10.074], [0.054, 6.907, 9.672], [2.064, 4.099, 7.57], [2.373, 8.744, 9.076], [2.951, 8.985, 12.571], [1.741, 9.798, 5.597], [7.184, 3.821, 10.217], [8.673, 8.107, 7.039], [3.147, 9.31, 7.795], [0.707, 7.687, 11.103], [5.363, 8.493, 11.971], [6.989, 8.656, 11.736], [3.262, 2.797, 5.531], [2.335, 5.307, 8.641], [7.196, 8.002, 10.26], [7.305, 10.318, 11.692], [6.547, 1.15, 11.231], [7.801, 8.069, 12.956], [0.245, 10.005, 6.131], [3.9, 2.72, 24.877], [5.067, 2.723, 21.256], [5.125, 4.437, 19.22], [1.459, 2.72, 24.937], [8.966, 0.971, 20.819], [2.608, 4.469, 24.512], [9.108, 7.969, 22.923], [1.085, 9.758, 19.484], [0.02, 6.218, 23.413], [9.149, 9.724, 24.873], [4.658, 6.221, 21.239], [2.252, 7.58, 19.578], [2.249, 4.791, 19.537], [5.07, 9.725, 21.255], [2.574, 2.715, 20.958], [9.148, 2.724, 24.876], [6.707, 2.721, 24.93], [2.607, 0.969, 24.511], [6.388, 0.972, 23.112], [10.267, 6.234, 21.183], [7.854, 4.471, 24.504], [3.784, 4.392, 20.743], [1.459, 9.718, 24.936], [0.022, 2.721, 23.407], [9.111, 0.977, 22.919], [1.092, 2.707, 19.45], [3.646, 0.971, 20.766], [7.729, 9.748, 21.134], [7.727, 6.235, 20.73], [1.171, 2.634, 17.477], [2.608, 7.968, 24.513], [0.221, 6.303, 17.372], [0.776, 6.177, 19.271], [5.27, 6.222, 23.403], [6.384, 4.472, 23.113], [7.855, 7.97, 24.505], [10.346, 0.96, 19.382], [6.379, 2.665, 19.687], [3.86, 0.972, 22.925], [7.277, 6.261, 17.329], [6.708, 6.222, 24.929], [3.901, 9.724, 24.883], [8.885, 8.022, 20.805], [3.859, 7.975, 22.926], [3.796, 8.046, 20.749], [7.857, 0.972, 24.503], [1.136, 0.97, 23.121], [0.023, 9.719, 23.406], [1.33, 9.68, 17.541], [8.893, 4.417, 20.787], [10.261, 2.72, 21.274], [5.27, 2.721, 23.404], [5.079, 0.969, 19.288], [2.572, 9.72, 20.951], [10.22, 4.34, 19.301], [1.134, 4.472, 23.126], [1.461, 6.219, 24.944], [3.904, 6.222, 24.88], [10.252, 9.694, 21.279], [6.709, 9.722, 24.931], [5.124, 8.03, 19.214], [2.356, 0.975, 19.218], [9.105, 4.477, 22.92], [3.857, 4.475, 22.923], [9.149, 6.22, 24.884], [7.561, 0.98, 19.211], [1.136, 7.965, 23.124], [6.371, 9.783, 19.667], [5.27, 9.722, 23.407], [6.501, 6.156, 19.089], [7.738, 2.68, 21.15], [6.386, 7.972, 23.114], [2.484, 0.965, 16.797], [0.606, 2.653, 10.734], [9.038, 7.785, 17.21], [9.197, 3.847, 16.723], [9.051, 10.358, 14.342], [6.198, 5.694, 13.647], [1.866, 10.309, 14.671], [2.927, 7.646, 16.484], [0.648, 10.133, 12.363], [10.187, 8.093, 19.258], [7.622, 8.238, 19.094], [10.106, 6.299, 13.366], [7.581, 4.228, 19.156]]}, "structure_after_r2SCAN": {"cell_angstrom": [10.5, 10.5, 30.0], "elements": "O O O O O Si Si O O O O O O O Si O O Si O O O Si Si Si Si O O Si O O O Si O Si O O O O O O O Si O O O Si O Si O O Si Si O O Si O Si O O Si Si O O O Si O Si O O Si O Si O O O O Hf Hf O Hf Hf O O O O O O O O Hf O O Hf Hf O Hf O Hf Hf O O O Hf O Hf Hf O Hf O Hf O O O O Hf O Hf Hf O Hf O Hf O Hf O O O O O O O O O O O O O O O Hf Hf Hf O O Pb Cs Pb Cs Cs Cs O Cs O O O Cs O", "tags": "0001000011000001111000010111010011111001001001101011111011010011100111102112122122111112222121222111112112221121221212221112111222121122212121121111111111111", "positions_angstrom": [[8.595, 2.858, 5.056], [7.49, 2.323, 7.367], [4.572, 2.184, 7.651], [3.782, 6.398, 12.084], [8.938, 7.068, 8.308], [7.246, 3.088, 5.958], [4.482, 1.883, 6.062], [7.182, 4.684, 6.24], [7.397, 2.577, 11.31], [3.684, 2.022, 10.198], [0.291, 10.341, 7.721], [3.583, 8.041, 5.605], [9.866, 8.601, 6.015], [5.073, 6.066, 6.169], [10.054, 2.414, 5.659], [9.203, 6.338, 10.417], [1.569, 4.875, 12.136], [4.97, 2.147, 9.186], [5.791, 3.51, 9.456], [5.875, 2.416, 5.378], [7.478, 7.368, 6.206], [3.532, 6.531, 6.209], [8.811, 2.454, 8.289], [3.891, 7.967, 11.602], [6.568, 6.095, 6.743], [8.528, 3.702, 9.275], [5.294, 1.424, 12.237], [3.877, 2.101, 11.832], [2.935, 6.519, 7.729], [3.22, 4.927, 9.936], [10.207, 0.818, 5.321], [3.209, 9.513, 6.192], [3.909, 3.694, 12.185], [0.608, 9.28, 10.967], [0.971, 7.941, 8.67], [1.805, 9.917, 10.052], [9.029, 1.167, 9.203], [2.65, 5.409, 5.395], [6.499, 6.269, 8.364], [5.977, 0.966, 9.708], [4.184, 0.282, 5.817], [2.167, 3.931, 5.936], [0.846, 5.545, 9.236], [8.343, 9.506, 7.834], [10.048, 2.59, 7.269], [7.699, 6.583, 9.622], [2.732, 1.215, 12.569], [9.527, 10.202, 8.731], [7.072, 5.338, 10.696], [0.786, 3.398, 5.233], [3.022, 5.002, 11.59], [2.15, 10.25, 13.091], [9.726, 9.518, 10.163], [3.459, 7.987, 10.037], [0.045, 6.895, 9.659], [2.064, 4.099, 7.57], [2.371, 8.723, 9.067], [2.957, 8.954, 12.503], [1.741, 9.798, 5.597], [7.177, 3.819, 10.219], [8.673, 8.107, 7.039], [3.147, 9.31, 7.795], [0.688, 7.667, 11.087], [5.372, 8.477, 11.951], [7.003, 8.658, 11.741], [3.262, 2.797, 5.531], [2.335, 5.307, 8.641], [7.214, 8.005, 10.263], [7.309, 10.314, 11.685], [6.552, 1.143, 11.229], [7.794, 8.069, 12.972], [0.245, 10.005, 6.131], [2.967, 2.535, 24.593], [4.15, 2.536, 20.97], [4.193, 4.241, 18.936], [0.525, 2.535, 24.653], [8.05, 0.783, 20.525], [1.675, 4.284, 24.228], [8.175, 7.784, 22.639], [0.184, 9.574, 19.171], [-0.914, 6.033, 23.129], [8.216, 9.539, 24.589], [3.751, 6.042, 20.945], [1.314, 7.43, 19.276], [1.317, 4.647, 19.306], [4.147, 9.531, 20.97], [1.658, 2.549, 20.696], [8.215, 2.538, 24.592], [5.774, 2.536, 24.646], [1.674, 0.784, 24.227], [5.455, 0.786, 22.828], [9.346, 6.07, 20.88], [6.921, 4.286, 24.22], [2.866, 4.214, 20.469], [0.525, 9.532, 24.652], [-0.912, 2.536, 23.123], [8.177, 0.792, 22.635], [0.173, 2.553, 19.208], [2.734, 0.792, 20.512], [6.806, 9.564, 20.851], [6.806, 6.049, 20.455], [0.347, 2.508, 17.229], [1.674, 7.783, 24.229], [-0.745, 6.125, 17.072], [-0.156, 6.016, 18.965], [4.336, 6.036, 23.119], [5.45, 4.286, 22.829], [6.921, 7.785, 24.221], [9.419, 0.785, 19.075], [5.462, 2.48, 19.404], [2.927, 0.786, 22.641], [6.277, 6.075, 17.04], [5.774, 6.037, 24.644], [2.968, 9.538, 24.598], [7.974, 7.844, 20.521], [2.926, 7.79, 22.642], [2.865, 7.864, 20.462], [6.924, 0.786, 24.218], [0.203, 0.785, 22.837], [-0.91, 9.534, 23.122], [0.534, 9.601, 17.226], [7.967, 4.24, 20.5], [9.338, 2.537, 20.985], [4.337, 2.536, 23.12], [4.144, 0.776, 19.008], [1.652, 9.537, 20.661], [9.294, 4.172, 19.011], [0.201, 4.287, 22.842], [0.527, 6.034, 24.66], [2.97, 6.036, 24.596], [9.336, 9.514, 20.982], [5.775, 9.537, 24.647], [4.184, 7.85, 18.918], [1.418, 0.816, 19.005], [8.172, 4.292, 22.636], [2.923, 4.29, 22.639], [8.216, 6.035, 24.6], [6.636, 0.788, 18.924], [0.203, 7.78, 22.84], [5.453, 9.594, 19.392], [4.336, 9.537, 23.123], [5.559, 5.958, 18.832], [6.818, 2.496, 20.856], [5.452, 7.787, 22.83], [1.872, 0.939, 16.739], [0.56, 2.659, 10.818], [8.042, 7.585, 16.924], [8.323, 3.627, 16.431], [9.291, 10.262, 14.668], [6.056, 5.833, 13.813], [1.869, 10.14, 14.624], [2.263, 7.548, 16.289], [0.648, 10.123, 12.34], [9.257, 7.937, 18.941], [6.689, 8.029, 18.83], [9.999, 6.22, 13.353], [6.654, 4.055, 18.873]]}, "run_times": ["melt and quench of 2 cells with the learned potential PET-MAD, 64 runs (157 atoms): 2,016 to 4,639 s each on 4 vCPUs (AMD EPYC, Intel Xeon).", "r²SCAN relaxation, 127 runs (157 atoms): 111 to 1,214 s each on 16 vCPUs (AMD EPYC, Intel Xeon).", "HSE06 single point, 4 runs (157 atoms): 427 to 659 s each on 16 vCPUs (AMD EPYC)."]}